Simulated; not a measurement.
{"title": "The residual resistivity of NiAl (CsCl type) with a long-range order of 0.91", "composition, at.%": {"Ni": 50.0, "Al": 50.0}, "the perfect crystal": "NiAl (CsCl type), Pm-3m (221)", "series": ["The residual resistivity of NiAl (CsCl type) as it loses its order", "The residual resistivity of aluminides with a long-range order of about 0.9"], "method": "The Kubo–Greenwood formula, summed by our own script on the levels and velocities of plane-wave PAW DFT in VASP 6.6.1, in r²SCAN, PBEsol and LDA, all on structures that PBEsol relaxed at 400 eV on 2×2×2 k-points. Each method has one self-consistent run on each cell, on 8 other inequivalent k-points, at 400 eV, with a Gaussian smearing of 0.1 eV and the PBE PAW datasets Al and Ni. These cells have no spin, since PBEsol, begun with parallel moments, had kept none over 0.15 μB by the end of its relaxation, though its iterations can lose weak ones. A periodic cell conducts perfectly by itself, so each one's conductivity, as a mean over directions, was summed with an added scattering rate η of 0.1 to 0.5 eV (a Lorentzian's half width), and fitted to 1/(ρ + aη) + cη. The result is the cells' mean ρ, and the extrapolation is our own. The atoms are at rest, so it leaves out phonons, as well as grain boundaries, surfaces, spin–orbit coupling and localisation beyond the cell.", "structures found by": "Three supercells of different shapes each had 106 Ni and 106 Al sites. In each, 5 random atoms of each element swapped places. The long-range order is 1 less the shares of each element's sites that hold the other, so that 0 is random. Each cell was shaken and relaxed on the learned potential PET-MAD, and PBEsol then relaxed its atoms and its cell. The disorder is frozen in, and wasn't annealed. We didn't calculate whether the crystal would hold so much, or would hold it in this form, so a real film may instead have other defects, clusters or a second phase.", "our tests": "We compared about 680 of our results with about 3 defects for each 100 sites, in PBEsol, with the dilute limit by another method and program, which they needn't match exactly. In hosts with ample carriers, about 530 defects with no spin gave a median of 0.99 times that limit, with four fifths between 0.78 and 1.22 times, and all between 0.3 and 2.5. Another 70 weak scatterers, whose limit is under 5 µΩ·cm, gave 0.8 to 2.3 times, and 34 that were run with spin 0.2 to 1.9. In semimetals and other hosts with few carriers, 46 gave 0.1 to 3.3 times. That leaves out the cases that we call unresolved and ten whose guests lay in another place, and no larger amount was compared. The functionals share these errors, so their spread is no bound on them.", "lab check": "This method narrowly passed its lab check on crystals. r²SCAN (or PBEsol, for three with moments) was off by a factor of 1.32 on average, where our limit for passing is 1.35, against the measured residual resistivities of 21 crystals with 2 to 26% of vacancies or solutes. It gave 0.6 to 1.3 times the measured value, but 3.5 times for one nitride whose perfect crystal is unstable. It put in the right order all ten pairs that differ only in amount, and whose measured values differ by over 20%. None had interstitials or exchanged atoms, and none was of NiAl, TiN, Ru, Mo, Rh or Ir.", "results": {"r²SCAN": {"the residual resistivity, in µΩ·cm": 16.3, "the same from each cell alone, µΩ·cm": [16.3, 15.1, 17.6], "the same from η of 0.2 to 0.6 eV, µΩ·cm": 17.8, "the same for the perfect crystal, which should give zero, µΩ·cm": 0.3, "states at the Fermi level, per eV and atom": 0.4, "the perfect crystal's states there": 0.38, "energy over the perfect crystal, eV per atom": 0.063}, "PBEsol": {"the residual resistivity, in µΩ·cm": 15.6, "the same from each cell alone, µΩ·cm": [15.6, 14.3, 17.0], "the same from η of 0.2 to 0.6 eV, µΩ·cm": 17.0, "the same for the perfect crystal, which should give zero, µΩ·cm": 0.3, "states at the Fermi level, per eV and atom": 0.41, "the perfect crystal's states there": 0.39, "energy over the perfect crystal, eV per atom": 0.061}, "LDA": {"the residual resistivity, in µΩ·cm": 15.2, "the same from each cell alone, µΩ·cm": [15.2, 13.9, 16.5], "the same from η of 0.2 to 0.6 eV, µΩ·cm": 16.6, "the same for the perfect crystal, which should give zero, µΩ·cm": 0.3, "states at the Fermi level, per eV and atom": 0.4, "the perfect crystal's states there": 0.39, "energy over the perfect crystal, eV per atom": 0.065}}, "the methods' range, as % of their mean": 7, "each element's rough share of the states at the Fermi level within the atoms' spheres, in r²SCAN, %": {"Ni": 92, "Al": 8}, "the relaxed cells, in PBEsol": {"density, g/cm³": 6.02, "the perfect crystal's density, g/cm³": 6.1, "swelling over the perfect crystal with as many sites, % by volume (unsure by 0.5 points or more)": 1.2, "the largest principal strain of any cell against the perfect crystal, at equal volumes, % (unsure by up to 2 points)": 0.5, "rms move of the atoms from their sites, Å": 0.09, "shortest and typical distance from an atom of the first element to the nearest of the second, Å": {"Al–Al": [2.54, 2.78], "Al–Ni": [2.34, 2.44], "Ni–Ni": [2.45, 2.79]}}, "the first cell": {"vectors, Å": [[0.004, -11.529, 5.723], [2.866, -5.759, -11.433], [14.304, 2.874, 2.855]], "atoms, Å": [["Al", 4.28, -10.1, -7.16], ["Al", 4.22, -15.83, -4.26], ["Al", 4.31, -12.96, -4.28], ["Al", 4.3, -12.95, -1.41], ["Al", 4.29, -10.11, -4.3], ["Al", 4.37, -10.18, -1.5], ["Al", 4.39, -10.15, 1.5], ["Al", 4.31, -10.09, 4.3], ["Al", 4.2, -7.34, -7.22], ["Al", 4.21, -7.32, -4.24], ["Al", 4.38, -7.14, -1.51], ["Al", 2.87, -8.66, -0.03], ["Al", 4.37, -7.16, 1.49], ["Al", 4.3, -7.24, 4.3], ["Al", 4.24, -4.19, -7.17], ["Al", 4.28, -4.2, -4.21], ["Al", 4.29, -4.34, -1.44], ["Al", 4.26, -4.38, 1.44], ["Al", 7.18, -10.1, -7.16], ["Al", 4.32, -12.96, 1.45], ["Al", 4.23, -1.38, -1.46], ["Al", 4.26, -1.35, 1.51], ["Al", 7.16, -15.86, -4.26], ["Al", 7.18, -12.98, -4.3], ["Al", 7.19, -12.96, -1.42], ["Al", 7.18, -10.1, -4.31], ["Al", 7.18, -10.1, -1.43], ["Al", 7.17, -10.07, 1.42], ["Al", 7.17, -10.07, 4.31], ["Al", 7.26, -7.3, -7.21], ["Al", 7.24, -7.3, -4.26], ["Al", 7.15, -7.23, -1.46], ["Al", 7.25, -7.23, 1.43], ["Al", 7.15, -7.22, 4.3], ["Al", 10.02, -12.96, -4.31], ["Al", 7.24, -4.22, -7.18], ["Al", 5.71, -5.79, -5.72], ["Al", 7.23, -4.24, -4.25], ["Al", 7.21, -4.43, -1.5], ["Al", 7.25, -4.43, 1.48], ["Al", 7.18, -4.34, 4.28], ["Al", 7.19, -12.95, 1.46], ["Al", 7.44, -1.32, -1.43], ["Al", 5.91, -2.73, 0.08], ["Al", 10.14, -7.22, -7.25], ["Al", 7.15, 1.36, 1.44], ["Al", 10.02, -12.95, -1.41], ["Al", 10.03, -10.11, -4.3], ["Al", 10.02, -10.11, -1.43], ["Al", 10.04, -9.96, 1.41], ["Al", 10.02, -10.12, 4.31], ["Al", 10.04, -7.22, -4.33], ["Al", 10.02, -7.22, -1.39], ["Al", 10.02, -7.22, 4.24], ["Al", 12.86, -12.95, -4.3], ["Al", 10.02, -4.31, -7.12], ["Al", 10.03, -4.35, -4.31], ["Al", 10.0, -4.32, -1.44], ["Al", 10.01, -4.49, 1.39], ["Al", 10.03, -4.28, 4.3], ["Al", 10.01, -1.41, -4.2], ["Al", 9.93, -1.44, 1.45], ["Al", 10.03, 1.49, 1.45], ["Al", 12.93, -12.95, -1.4], ["Al", 12.85, -10.13, -4.27], ["Al", 12.85, -10.12, -1.43], ["Al", 12.86, -10.09, 1.44], ["Al", 12.86, -10.09, 4.31], ["Al", 12.82, -7.29, -4.29], ["Al", 12.88, -7.22, -1.46], ["Al", 12.78, -7.22, 1.42], ["Al", 12.88, -7.2, 4.3], ["Al", 12.88, -7.19, 7.23], ["Al", 12.79, -4.2, -7.21], ["Al", 12.8, -4.26, -4.2], ["Al", 12.86, -4.33, -1.44], ["Al", 12.86, -4.35, 1.4], ["Al", 12.86, -4.38, 4.26], ["Al", 15.74, -10.12, -4.27], ["Al", 12.84, -1.41, -4.25], ["Al", 12.76, -1.41, -1.42], ["Al", 12.76, -1.52, 1.38], ["Al", 12.71, -1.7, 4.23], ["Al", 12.79, 1.52, 1.37], ["Al", 15.72, -3.94, -7.12], ["Al", 15.72, -10.17, -1.43], ["Al", 15.72, -10.08, 1.45], ["Al", 1.41, -12.96, 1.44], ["Al", 15.76, -7.27, -4.24], ["Al", 15.72, -7.23, -1.43], ["Al", 1.33, -10.18, -1.49], ["Al", 1.35, -10.14, 1.48], ["Al", 1.45, -10.06, 4.28], ["Al", 14.25, -5.77, -5.84], ["Al", 15.76, -4.26, -4.22], ["Al", 15.71, -4.34, -1.44], ["Al", 1.35, -7.14, -1.52], ["Al", 1.35, -7.16, 1.48], ["Al", 4.3, -12.99, -7.13], ["Al", 15.72, -1.43, -4.35], ["Al", 1.42, -4.3, -4.3], ["Al", 1.47, -4.36, -1.46], ["Al", 1.47, -4.39, 1.48], ["Al", 1.46, -1.39, -1.47], ["Al", 14.19, 0.02, 2.94], ["Al", 4.36, -7.12, -9.93], ["Ni", 17.12, -8.65, -5.71], ["Ni", 0.08, -0.02, -0.06], ["Ni", 2.89, -14.39, -5.72], ["Ni", 2.85, -14.33, -2.84], ["Ni", 2.88, -11.56, -5.69], ["Ni", 2.84, -11.55, -2.87], ["Ni", 2.86, -11.46, 0.02], ["Ni", 2.86, -11.49, 2.83], ["Ni", 2.67, -8.66, -8.74], ["Ni", 2.82, -8.69, -5.71], ["Ni", 2.82, -8.7, -2.75], ["Ni", 2.87, -8.65, 2.78], ["Ni", 2.94, -5.74, -8.47], ["Ni", 2.97, -5.73, -5.69], ["Ni", 2.88, -5.76, -2.91], ["Ni", 2.88, -5.85, -0.02], ["Ni", 2.86, -5.81, 2.9], ["Ni", 2.84, -2.85, -5.69], ["Ni", 2.84, -2.85, -2.83], ["Ni", 2.84, -2.87, 0.03], ["Ni", 2.85, 0.03, 0.01], ["Ni", 5.73, -14.44, -5.68], ["Ni", 5.74, -14.39, -2.86], ["Ni", 5.74, -11.53, -5.73], ["Ni", 5.78, -11.55, -2.89], ["Ni", 5.75, -11.55, 0.01], ["Ni", 5.79, -11.57, 2.92], ["Ni", 5.76, -8.68, -8.59], ["Ni", 5.72, -8.61, -5.75], ["Ni", 5.74, -8.68, -2.88], ["Ni", 5.67, -8.65, -0.01], ["Ni", 5.75, -8.64, 2.87], ["Ni", 5.73, -8.67, 5.73], ["Ni", 5.72, -5.72, -8.41], ["Ni", 5.74, -5.76, -3.01], ["Ni", 5.75, -5.76, 0.01], ["Ni", 5.76, -5.78, 2.87], ["Ni", 5.75, -2.87, -5.71], ["Ni", 5.8, -2.81, -2.7], ["Ni", 7.24, -1.38, 1.47], ["Ni", 5.76, -2.94, 2.75], ["Ni", 5.72, -0.06, -0.03], ["Ni", 8.64, -14.39, -2.89], ["Ni", 8.59, -11.53, -5.74], ["Ni", 8.6, -11.53, -2.87], ["Ni", 8.61, -11.51, 0.03], ["Ni", 8.63, -11.41, 2.8], ["Ni", 8.65, -8.66, -5.75], ["Ni", 8.63, -8.68, -2.85], ["Ni", 8.57, -8.65, -0.04], ["Ni", 10.03, -7.22, 1.41], ["Ni", 8.59, -8.65, 2.89], ["Ni", 8.59, -8.65, 5.72], ["Ni", 8.59, -5.74, -8.52], ["Ni", 8.55, -5.8, -5.74], ["Ni", 8.63, -5.82, -2.91], ["Ni", 8.57, -5.81, -0.06], ["Ni", 8.61, -5.81, 2.92], ["Ni", 8.63, -2.84, -5.68], ["Ni", 8.62, -2.9, -2.84], ["Ni", 9.99, -1.4, -1.4], ["Ni", 8.55, -2.97, 0.0], ["Ni", 8.62, -2.98, 2.81], ["Ni", 12.93, -7.25, -7.18], ["Ni", 8.66, 0.1, 0.07], ["Ni", 11.41, -14.35, -2.88], ["Ni", 11.46, -11.54, -5.74], ["Ni", 11.44, -11.56, -2.85], ["Ni", 11.43, -11.53, 0.03], ["Ni", 11.43, -11.47, 2.86], ["Ni", 11.43, -8.67, -5.73], ["Ni", 11.41, -8.67, -2.85], ["Ni", 11.47, -8.66, -0.05], ["Ni", 11.46, -8.65, 2.9], ["Ni", 11.43, -8.58, 5.71], ["Ni", 11.5, -5.68, -8.53], ["Ni", 11.52, -5.74, -5.73], ["Ni", 11.44, -5.79, -2.87], ["Ni", 11.47, -5.78, -0.07], ["Ni", 11.44, -5.78, 2.88], ["Ni", 11.44, -5.78, 5.72], ["Ni", 11.42, -2.83, -5.68], ["Ni", 11.39, -2.87, -2.81], ["Ni", 11.37, -2.93, 0.0], ["Ni", 11.37, -3.01, 2.73], ["Ni", 11.41, 0.01, 0.04], ["Ni", 11.55, 0.1, 2.95], ["Ni", 14.25, -14.34, -2.9], ["Ni", 15.75, -12.97, -1.39], ["Ni", 14.28, -11.54, -2.86], ["Ni", 14.29, -11.51, 0.03], ["Ni", 14.3, -11.54, 2.88], ["Ni", 14.3, -8.71, -5.62], ["Ni", 14.3, -8.69, -2.85], ["Ni", 14.26, -8.7, -0.05], ["Ni", 14.27, -8.65, 2.87], ["Ni", 14.27, -8.65, 5.75], ["Ni", 14.3, -5.78, -2.92], ["Ni", 14.28, -5.8, -0.01], ["Ni", 14.35, -5.78, 2.83], ["Ni", 14.29, -5.78, 5.74], ["Ni", 14.2, -2.91, -5.62], ["Ni", 14.27, -2.84, -2.83], ["Ni", 14.27, -2.84, -0.06], ["Ni", 14.3, -2.86, 2.82], ["Ni", 14.26, -0.01, 0.06]]}, "run_times": ["relaxations with the learned potential PET-MAD, and not DFT, 4 runs (212 atoms): 32 to 42 s each on 4 vCPUs (AMD EPYC).", "PBEsol test for moments, in VASP, 4 runs (212 atoms): 1,267 to 2,905 s each on 32 vCPUs (AMD EPYC, Intel Xeon).", "PBEsol relaxation, in VASP, 4 runs (212 atoms): 535 to 1,501 s each on 32 vCPUs (AMD EPYC, Intel Xeon).", "r²SCAN single point with optical matrix elements, in VASP, 6 runs (212 atoms): 2,206 to 4,125 s each on 32 vCPUs (AMD EPYC, Intel Xeon).", "PBEsol single point with optical matrix elements, in VASP, 6 runs (212 atoms): 1,593 to 2,814 s each on 32 vCPUs (AMD EPYC, Intel Xeon).", "LDA single point with optical matrix elements, in VASP, 6 runs (212 atoms): 1,361 to 3,003 s each on 32 vCPUs (AMD EPYC, Intel Xeon)."]}